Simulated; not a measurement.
{"formula": "HfZr2Sn2", "space_group": "P4/mbm", "property": "plasma frequency and Fermi velocity", "method": {"name": "r²SCAN", "program": "The DFT code and BoltzTraP2 26.3.1", "known_error": "In our tests on 28 metals, its plasma frequencies missed the measured ones by 13% in the median and were mostly too high, most of all in the magnets Fe and FeSn, at 1.7 and 2.6 times the measured."}, "notes": ["BoltzTraP2 interpolated the bands from 240 irreducible k-points. The sums over the Fermi surface are at 300 K, without spin–orbit coupling. The plasma frequency is Drude's, unscreened. All electrons are taken to have one mean free path λ, which isn't calculated. Correlations that make electrons heavier are left out."], "structure": {"cell": {"a": 7.61, "c": 3.893}, "sites": [["Hf", "2a", 0, 0, 0], ["Zr", "4h", 0.1669, 0.6669, 0.5], ["Sn", "4g", 0.3645, 0.8645, 0]], "relaxed_in": "r²SCAN", "starting_structure": "a calculated one from the Alexandria database"}, "values": {"plasma_frequency_eV": 3.09, "rms_fermi_velocity_1e5_m_per_s": 3.41, "resistivity_times_mean_free_path_1e-16_ohm_m2": 18.1, "lowest_plasma_frequency_eV": 2.74, "highest_plasma_frequency_eV": 3.69, "resistivity_times_mean_free_path_along_best_axis_1e-16_ohm_m2": 12.5, "resistivity_times_mean_free_path_along_worst_axis_1e-16_ohm_m2": 23.4}, "ground_state": {"method": "r²SCAN", "program": "dft", "energy_above_hull_meV_per_atom": 63, "magnetic_order": "none"}, "notes_on_the_results": {"notes": ["The plasma frequency is 2.74 eV in the ab plane and 3.69 along c, with a root mean square of 3.09. On their own k-mesh, these sums have 0.71 states per eV and atom at the Fermi level.", "The resistivity times λ is 23.4 × 10⁻¹⁶ Ω m² in the ab plane and 12.5 along c, with a harmonic mean of 18.1."]}, "run_times": {"this_property": ["r²SCAN single point with band energies (10 atoms, 192 k-points, bands at 48 k-points): 16 s on 4 vCPUs (AMD EPYC).", "r²SCAN single point with band energies, 4 runs (10 atoms, 192 k-points): from 8 s (bands at 105 k-points) to 15 s (bands at 320 k-points) on 16 vCPUs (AMD EPYC), summing to 46 s.", "BoltzTraP2, band interpolation and Boltzmann transport, 3 runs (10 atoms): from 3 s (6 bands, 48 irreducible k-points) to 3 s (7 bands, 240 irreducible k-points) on 4 vCPUs (Intel Xeon), summing to 9 s.", "Together these used 14 vCPU-minutes."]}}